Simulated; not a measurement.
{"formula": "Ba3Fe2RuO9", "space_group": "P6_3mc", "property": "orbital make-up of the electronic states", "method": {"name": "r²SCAN+U (U = 2.5 eV on Fe), with Löwdin's projections of the states", "program": "our DFT code", "known_error": "In our tests on eleven compounds of Cr to Ni, VASP's U, which acts on other orbitals than our DFT code's, gave the d states 1 to 9 points more of the valence edge, in one made the lowest empty state another band's, and moved the d states' centre up by up to 0.4 eV and the anion's p down by up to 0.6 in the five where those were compared, while another choice of orbitals often changes a share by 10 to 60% of itself."}, "notes": ["Our DFT code projects the states on free atoms' orbitals, made orthogonal by Löwdin's method, and our own script averages over energy, so counts and shares are approximate.", "A shell's centre is the mean energy of the middle 80% of its filled states, over all its element's atoms, and its marks are the means around their 10% and 90% points. Its count includes its share of the bonds, so a formally empty shell has one too.", "What a shell has below the lowest energy that is counted, as in the 2s bands of N, O and F, is left out, so its count can be short.", "Energies are from the Fermi level, and states are counted down to −12 eV, or −17 for Ba 5p. A shell may have gaps between its marks, so its centre is a mean and needn't be a level. Weight in a distant band can pull a mark far out, and the centre too.", "The U lowers the filled states of the shell that it acts on and raises the empty ones, so these figures depend on its size.", "Densities of states are of both spins, and are converged to about 5%, except beside narrow peaks and in dips. Those at the Fermi level are averaged over about 0.1 eV, so beside a steep edge they take in its tail.", "The rest of the states lies in shells that aren't named, such as most elements' outer s, or in no orbital, as between the atoms. Most metals' empty p shells aren't projected on, so their neighbours' counts and shares take in part of that weight.", "The empty d shell of Ba is projected on for the shares, and not for the counts.", "The d shell of Ba is wide enough to take in part of the neighbours' states, so its weight at the Fermi level can be too high.", "These states are calculated without spin–orbit coupling, which would split Ba 5p.", "The remaining notes are on the crystal's structure and ground state.", "r²SCAN+U can choose the wrong magnetic order, or give one to a crystal that really has none."], "caution": "The crystal's structure or ground state is in some doubt; see the notes after the results.", "structure": {"cell": {"a": 5.742, "c": 14.094}, "sites": [["Ba", "2a", 0, 0, 0], ["Ba", "2b", "1/3", "2/3", 0.1564], ["Ba", "2b", "1/3", "2/3", 0.8409], ["Fe", "2a", 0, 0, 0.2418], ["Fe", "2b", "1/3", "2/3", 0.6044], ["Ru", "2b", "1/3", "2/3", 0.4091], ["O", "6c", 0.1711, 0.8289, 0.3352], ["O", "6c", 0.1657, 0.8343, 0.6698], ["O", "6c", 0.485, 0.515, 0.4956]], "relaxed_in": "r²SCAN+U (U = 2.5 eV on Fe)", "starting_structure": "a guess, made by putting other elements into another crystal's structure, and relaxing or resizing it with learned potentials"}, "values": {"filled_shells": {"Ba 5p": {"electrons_per_atom": 5.9, "centre_eV": -11.01, "lower_mark_eV": -11.3, "upper_mark_eV": -9.8}, "Fe 3d": {"electrons_per_atom": 5.7, "centre_eV": -5.57, "lower_mark_eV": -6.9, "upper_mark_eV": -1.7}, "Ru 4d": {"electrons_per_atom": 5.5, "centre_eV": -4.74, "lower_mark_eV": -6.5, "upper_mark_eV": -0.6}, "O 2p": {"electrons_per_atom": 5.1, "centre_eV": -2.64, "lower_mark_eV": -5.7, "upper_mark_eV": -0.9}}, "states_at_the_fermi_level_per_eV_per_atom": 0.38, "mean_states_per_eV_per_atom_in_ranges_from_the_fermi_level": {"−1.5 to 0 eV": 0.67, "−0.3 to 0 eV": 0.28, "0 to 0.3 eV": 0.22, "0 to 1.5 eV": 0.18}, "shares_at_the_fermi_level_percent": {"O 2p": 56, "Ru 4d": 33, "Fe 3d": 5, "Ba 5d": 3, "the rest": 4}, "states_at_the_fermi_level_per_eV_per_atom_of_its_element": {"Ba 5d": 0.048, "Fe 3d": 0.15, "Ru 4d": 1.86, "O 2p": 0.36}}, "ground_state": {"method": "r²SCAN+U", "program": "our DFT code", "energy_above_hull_meV_per_atom": 0, "magnetic_order": "antiferromagnetic", "kind_of_order_is_decided_in_this_method": false}, "notes_on_the_results": {"notes": ["Within 1.5 eV of the Fermi level the density of states, per eV and atom and averaged over about 0.1 eV, is highest (1.25) at −1.45 eV. It stays above half of that from −2.83 to −0.73 eV, which reaches beyond those 1.5 eV. Unaveraged, it is under 0.002, as in a gap or a very light band, from about +0.16 to +0.76 eV.", "The remaining notes are on the crystal's structure and ground state.", "The magnetic order is undecided, since the lowest states are too close to rank with confidence.", "Against the structure on which the magnetic orders were first compared, the lowest one's relaxation shifts atoms by up to 0.06 Å.", "The electrons with a U may settle in several states, and this is the lowest that a search found in this cell.", "The ground state's Fermi level lies about 0.1 eV below a gap of about 0.7 eV, with 2 holes between them for every 30 atoms.", "The crystal comes out as a metal with its U, which suits insulators: a U favours moments, and an order of charges or orbitals that would open a gap can be missed.", "The ground state leaves out spin–orbit coupling, which is strong on Ru, and can change or remove the moments, and with them the order and any gap."]}, "run_times": {"this_property": ["Our DFT code, r²SCAN+U single point with density of states, 2 runs (30 atoms, 147 k-points, 845-point k-mesh for the density of states, spin-polarised): 3.6 to 4.1 min each on 16 vCPUs (AMD EPYC).", "Of these, the runs added for the analysis of the shells (methods run: r²SCAN+U) used 58 vCPU-minutes.", "Of these, the runs added for the analysis of the Fermi level (methods run: r²SCAN+U) used 66 vCPU-minutes.", "A calculation may also rest on runs that weren't added for it."]}}